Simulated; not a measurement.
{"formula": "C10H10Cl4N6Zn", "space_group": "Cmc2_1", "property": "Bader charges", "method": {"name": "r²SCAN+rVV10, with Bader's analysis of the density", "program": "our DFT code", "known_error": "In our tests on over 100 crystals, our DFT code's and VASP's mean charges of an element differed by 0.01 e in the median, and by about 0.3 e at most, in perchlorates, where our DFT code's match a calculation with all the electrons."}, "notes": ["Sites are numbered by element in the order of the structure's list, and are given only where an element's atoms differ by 0.05 e or more.", "A Bader charge is not an oxidation state: in a salt it's usually smaller, and in an alloy it also counts how the atoms share the space.", "Our own script averages the atoms' charges, and gives any maximum of the density on a bond between two like atoms of a non-metal or metalloid to those atoms.", "The remaining notes are on the crystal's structure and ground state.", "In a crystal of molecules, the gap in r²SCAN+rVV10 was typically 35 to 45% narrower than by G₀W₀ in our tests."], "values": {"mean_charges_e": {"Zn": 1.15, "C": 0.71, "N": -1.33, "H": 0.25, "Cl": -0.7}, "charges_of_unlike_sites_e": {"C1": 1.19, "C2": 0.07, "C3": 1.01, "C4": 0.38, "C5": 0.43, "C6": 1.1, "N1": -1.28, "N2": -1.36, "N3": -1.34, "H1": 0.14, "H2": 0.13, "H3": 0.52, "H4": 0.17, "H5": 0.19, "H6": 0.23}, "mean_basin_volumes_Å3": {"Zn": 12.2, "C": 9.8, "N": 14.4, "H": 4.8, "Cl": 32.8}}, "structure": {"cell": {"a": 13.953, "b": 11.367, "c": 9.959}, "sites": [["Zn", "4a", 0, 0.2319, 0.0016], ["C", "4a", 0, 0.2574, 0.4416], ["C", "4a", 0, 0.4733, 0.3342], ["C", "8b", 0.0833, 0.4119, 0.3623], ["C", "8b", 0.19, 0.4362, 0.7594], ["C", "8b", 0.2148, 0.0679, 0.2332], ["C", "8b", 0.2433, 0.0984, 0.8419], ["N", "8b", 0.0851, 0.3054, 0.4162], ["N", "8b", 0.1734, 0.4597, 0.3279], ["N", "8b", 0.1758, 0.0334, 0.7856], ["H", "4a", 0, 0.1701, 0.4856], ["H", "4a", 0, 0.4394, 0.7915], ["H", "8b", 0.1061, 0.0599, 0.7764], ["H", "8b", 0.1342, 0.3738, 0.7371], ["H", "8b", 0.1723, 0.1334, 0.1826], ["H", "8b", 0.2339, 0.1826, 0.8903], ["Cl", "4a", 0, 0.0447, 0.076], ["Cl", "4a", 0, 0.2158, 0.7687], ["Cl", "8b", 0.1372, 0.3235, 0.0533]], "relaxed_in": "r²SCAN+rVV10", "starting_structure": "a measured one from the Crystallography Open Database"}, "ground_state": {"method": "r²SCAN+rVV10", "program": "our DFT code", "energy_above_hull_meV_per_atom": 205, "magnetic_order": "none"}, "notes_on_the_results": {"notes": ["The basins leave out 5% of the cell, where the density is under 0.001 electrons per bohr³."]}, "run_times": {"this_property": ["Our DFT code, r²SCAN+rVV10 single point with Bader charges (62 atoms, 60 k-points): 77 s on 16 vCPUs (Intel Xeon)."]}}